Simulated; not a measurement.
{"formula": "Ti2Pd5Pt5", "space_group": "C2/m", "property": "plasma frequency and Fermi velocity", "method": {"name": "r²SCAN", "program": "The DFT code and BoltzTraP2 26.3.1", "known_error": "In our tests on 28 metals, its plasma frequencies missed the measured ones by 13% in the median and were mostly too high, most of all in the magnets Fe and FeSn, at 1.7 and 2.6 times the measured."}, "notes": ["BoltzTraP2 interpolated the bands from 2378 irreducible k-points. The sums over the Fermi surface are at 300 K, without spin–orbit coupling. The plasma frequency is Drude's, unscreened. All electrons are taken to have one mean free path λ, which isn't calculated. Correlations that make electrons heavier are left out."], "structure": {"cell": {"a": 11.714, "b": 3.87, "c": 8.813, "beta": 115.87}, "sites": [["Ti", "4i", 0.0854, 0, 0.7558], ["Pd", "2a", 0, 0, 0], ["Pd", "4i", 0.1654, 0, 0.5007], ["Pd", "4i", 0.2558, 0, 0.2534], ["Pt", "2d", 0, 0.5, 0.5], ["Pt", "4i", 0.333, 0, 0.9984], ["Pt", "4i", 0.4226, 0, 0.748]], "relaxed_in": "r²SCAN", "starting_structure": "a calculated one from the Alexandria database"}, "values": {"plasma_frequency_eV": 3.12, "rms_fermi_velocity_1e5_m_per_s": 2.72, "resistivity_times_mean_free_path_1e-16_ohm_m2": 15.4, "lowest_plasma_frequency_eV": 2.91, "highest_plasma_frequency_eV": 3.25, "resistivity_times_mean_free_path_along_best_axis_1e-16_ohm_m2": 13.8, "resistivity_times_mean_free_path_along_worst_axis_1e-16_ohm_m2": 17.8}, "ground_state": {"method": "r²SCAN", "program": "dft", "energy_above_hull_meV_per_atom": 6, "magnetic_order": "none"}, "notes_on_the_results": {"notes": ["The plasma frequency is 3.25 eV along b, 3.20 at 12° from the normal to the ab plane and 2.91 at 12° from a, with a root mean square of 3.12. On their own k-mesh, these sums have 0.75 states per eV and atom at the Fermi level.", "The resistivity times λ is 13.8 × 10⁻¹⁶ Ω m² along b, 15.2 at 8° from c and 17.8 at 8° from the normal to the bc plane, with a harmonic mean of 15.4."]}, "run_times": {"this_property": ["r²SCAN single point with band energies, 9 runs (12 atoms, 240 k-points): from 12 s (bands at 124 k-points) to 37 s (bands at 792 k-points) on 16 vCPUs (AMD EPYC), summing to 4.1 min.", "BoltzTraP2, band interpolation and Boltzmann transport, 4 runs (12 atoms, 8 bands): from 4 s (124 irreducible k-points) to 28 s (2,378 irreducible k-points) on 4 vCPUs (AMD EPYC), summing to 42 s.", "Together these used 68 vCPU-minutes."]}}